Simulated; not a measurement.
{"formula": "LiSr3Os2O9", "space_group": "P-3m1", "property": "band gap", "method": {"name": "HSE06, without phonons or spin–orbit coupling", "program": "dft", "known_error": "In our tests HSE06 left no gap in two magnets that are measured to have one of about 1 eV or more."}, "notes": ["The calculation keeps the crystal's symmetry, so it could miss a gap that needs orbitals or charges to order, or atoms to pair.", "Spin–orbit coupling, which is left out, can open a gap in a partly filled 4d or 5d shell.", "The remaining notes are on the crystal's structure and ground state.", "Without a U, r²SCAN can turn an insulating oxide or halide with moments into a metal.", "The magnetic orders were compared without spin–orbit coupling, which is strong on Os, and can change which is lowest.", "r²SCAN can give a metal moments that are too large, or that the real one lacks, and can choose the wrong order."], "structure": {"cell": {"a": 5.556, "c": 6.836}, "sites": [["Li", "1a", 0, 0, 0], ["Sr", "1b", 0, 0, 0.5], ["Sr", "2d", "1/3", "2/3", 0.1509], ["Os", "2d", "1/3", "2/3", 0.6705], ["O", "3f", 0.5, 0, 0.5], ["O", "6i", 0.1723, 0.8277, 0.824]], "relaxed_in": "r²SCAN", "starting_structure": "a calculated one from the Alexandria database"}, "values": {"band_gap_eV": 0.0}, "ground_state": {"method": "r²SCAN", "program": "dft", "energy_above_hull_meV_per_atom": 0, "band_gap_eV": 0.0, "band_gap_with_spin_orbit_eV": 0.0, "magnetic_order": "antiferromagnetic"}, "notes_on_the_results": {"notes": ["The remaining notes are on the crystal's structure and ground state.", "The ground state's Fermi level lies about 0.2 eV below a gap of about 0.6 eV, with 2 holes between them for every 30 atoms.", "Spin–orbit coupling takes the ground state's density of states at the Fermi level from 0.25 to 0.30 per eV per atom."]}, "run_times": {"this_property": ["HSE06 single point with band energies (30 atoms, 50 k-points, bands at 6 k-points, spin-polarised): 4.2 min on 16 vCPUs (Intel Xeon).", "HSE06 single point with band energies (30 atoms, 50 k-points, bands at 6 k-points, spin-polarised): 2.8 min on 32 vCPUs (Intel Xeon).", "PBEsol+U single point, 6 runs (30 atoms, 9 k-points, spin-polarised): 12 to 25 s each on 4 vCPUs (Intel Xeon), summing to 2.1 min.", "PBEsol+U search for the lowest filling of the orbitals (30 atoms, 9 k-points, spin-polarised, light settings): 84 s on 4 vCPUs (Intel Xeon).", "Together these used 2.8 vCPU-hours."]}}